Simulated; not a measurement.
{"formula": "Na3GaSe3", "space_group": "P2_1/c", "property": "orbital make-up of the electronic states", "method": {"name": "r²SCAN+rVV10, with Löwdin's projections of the states", "program": "our DFT code", "known_error": "In our tests on 61 crystals, our DFT code and VASP agreed within 0.05 eV on a centre and 1 point on a share nine times in ten, but another choice of orbitals often changes a share by 10 to 60% of itself, and typically moves a centre by 0.1 eV, or by 0.3 for an early metal's d and 0.7 for a metal's p."}, "notes": ["Our DFT code projects the states on free atoms' orbitals, made orthogonal by Löwdin's method, and our own script averages over energy, so counts and shares are approximate.", "A shell's centre is the mean energy of the middle 80% of its filled states, over all its element's atoms, and its marks are the means around their 10% and 90% points. Its count includes its share of the bonds, so a formally empty shell has one too.", "Energies are from the valence-band top, and states are counted down to −17 eV. A shell may have gaps between its marks, so its centre is a mean and needn't be a level. Weight in a distant band can pull a mark far out, and the centre too.", "The shares of the highest filled and the lowest empty state are means over any states that are degenerate with them. Those within 0.3 eV can differ, since a flatter band nearby can outweigh that state.", "The rest of the states lies in shells that aren't named, such as most elements' outer s, or in no orbital, as between the atoms. At the lowest empty state it is so large that the named shells are a poor description. Most metals' empty p shells aren't projected on, so their neighbours' counts and shares take in part of that weight.", "These states are calculated without spin–orbit coupling, which would split Se 4p.", "The remaining notes are on the crystal's structure and ground state.", "The gap in r²SCAN+rVV10 is typically 20 to 30% too narrow, by our tests."], "values": {"filled_shells": {"Ga 4s": {"electrons_per_atom": 1.0, "centre_eV": -6.78, "lower_mark_eV": -12.7, "upper_mark_eV": -4.9}, "Ga 4p": {"electrons_per_atom": 1.9, "centre_eV": null, "lower_mark_eV": null, "upper_mark_eV": -1.7}, "Se 4p": {"electrons_per_atom": 4.9, "centre_eV": -1.28, "lower_mark_eV": -3.7, "upper_mark_eV": -0.2}}, "shares_within_0.3_eV_of_the_valence_band_top_percent": {"Se 4p": 98, "the rest": 2}, "shares_within_0.3_eV_of_the_conduction_band_bottom_percent": {"Ga 4s": 32, "Se 4p": 28, "Ga 4p": 8, "the rest": 32}, "shares_of_the_highest_filled_state_percent": {"Se 4p": 99, "the rest": 1}, "shares_of_the_lowest_empty_state_percent": {"Se 4p": 11, "Ga 4s": 11, "the rest": 78}}, "structure": {"cell": {"a": 7.422, "b": 7.149, "c": 14.938, "beta": 118.82}, "sites": [["Na", "4e", 0.0603, 0.0287, 0.2834], ["Na", "4e", 0.2768, -0.0022, 0.1072], ["Na", "4e", 0.3148, 0.4973, 0.099], ["Ga", "4e", 0.3308, 0.642, 0.416], ["Se", "4e", 0.0423, 0.7428, 0.9251], ["Se", "4e", 0.3436, 0.7414, 0.2685], ["Se", "4e", 0.3506, 0.2041, 0.9285]], "relaxed_in": "r²SCAN+rVV10", "starting_structure": "a calculated one from the Materials Project"}, "ground_state": {"method": "r²SCAN+rVV10", "program": "our DFT code", "energy_above_hull_meV_per_atom": 0, "magnetic_order": "none"}, "notes_on_the_results": {"notes": ["Part of Ga 4p lies far down, among the s bands, which pull its lower mark down to −11.7 eV, and can pull its centre too, which comes out at −5.10 eV, so neither is given as a value."]}, "run_times": {"this_property": ["Our DFT code, r²SCAN+rVV10 single point with density of states (28 atoms, 48 k-points, 320-point k-mesh for the density of states): 2.1 min on 16 vCPUs (AMD EPYC)."]}}